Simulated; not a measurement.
{"series": "dissociative adsorption, as the site changes (reaction: AsH₂C(CH₃)₃(g) → AsHC(CH₃)₃* + H*; crystal: GaAs; face: (001)-β2(2×4); cover of the other sites: none)", "what_changes": "the site", "about": "These values are gathered from the members' own records, and the series may have further members that aren't given here. A pair of members is compared in the methods that have both. The methods disagree on it if two put it in opposite orders, each by more than any stated margin, and it's otherwise too close to tell if one is within that margin. Signs are counted likewise. A percentage is null where the mean size is within the margin. Agreement between methods doesn't show that they're right.", "quantities": [{"quantity": "the barrier from the lowest earlier minimum on the surface to the saddle, in eV", "methods_and_checks": ["Plane-wave PAW DFT on slabs in the DFT code, with no zero-point terms. A learned potential proposed the structures, r²SCAN+rVV10 converged them, and any other method is a single point on those. This sort of step missed our check against measurements. Against 3 measured activation energies of hydrides' and HCl's sticking on Si(001) and Ge(001), with zero-point terms added and the lowest of our mechanisms for each, r²SCAN+rVV10 was off by 0.33 eV on average (98% of their mean size), and too low in each. On the same structures the error was 0.26 eV (77%) in HSE06-D3(BJ), 0.21 eV (62%) in rev-vdW-DF2, 0.19 eV (57%) in RPBE. An apparent activation energy of sticking is only a rough measure of the saddle's energy from the gas. RPBE has no dispersion term, so can put a state that dispersion binds, as it does a large adsorbed molecule, far too high. The methods' agreement is therefore also counted without it."], "members": [{"member": "at a threefold atom at the trench's edge and the dimer atom that it bears (bare Ga and bare As)", "r²SCAN+rVV10": 1.08, "HSE06-D3(BJ)": 1.17, "rev-vdW-DF2": 1.02, "RPBE": 0.92, "ωB97M-V": 1.45}, {"member": "at the two atoms of one dimer (bare As and bare As)", "note": "Its own record lists a doubt. ", "r²SCAN+rVV10": 1.47, "HSE06-D3(BJ)": 1.55, "rev-vdW-DF2": 1.27, "RPBE": 1.17, "ωB97M-V": 1.8}], "agreement": {"margin": 0.03, "all methods but RPBE": {"on_each_member's_sign": {"agree": 2, "disagree": 0}, "on_each_pair's_order": {"agree": 1, "disagree": 0}}, "all methods": {"on_each_member's_sign": {"agree": 2, "disagree": 0}, "on_each_pair's_order": {"agree": 1, "disagree": 0}}, "HSE06-D3(BJ) against r²SCAN+rVV10": {"on_each_member's_sign": {"agree": 2, "disagree": 0}, "on_each_pair's_order": {"agree": 1, "disagree": 0}, "mean_difference": 0.085, "mean_absolute_difference_as_percent_of_the_mean_size": 6.7, "mean_absolute_difference_in_changes_between_members_as_percent_of_their_mean_size": 2.6}, "rev-vdW-DF2 against r²SCAN+rVV10": {"on_each_member's_sign": {"agree": 2, "disagree": 0}, "on_each_pair's_order": {"agree": 1, "disagree": 0}, "mean_difference": -0.13, "mean_absolute_difference_as_percent_of_the_mean_size": 10.2, "mean_absolute_difference_in_changes_between_members_as_percent_of_their_mean_size": 35.9}, "ωB97M-V against r²SCAN+rVV10": {"on_each_member's_sign": {"agree": 2, "disagree": 0}, "on_each_pair's_order": {"agree": 1, "disagree": 0}, "mean_difference": 0.35, "mean_absolute_difference_as_percent_of_the_mean_size": 27.5, "mean_absolute_difference_in_changes_between_members_as_percent_of_their_mean_size": 10.3}, "RPBE against r²SCAN+rVV10": {"on_each_member's_sign": {"agree": 2, "disagree": 0}, "on_each_pair's_order": {"agree": 1, "disagree": 0}, "mean_difference": -0.23, "mean_absolute_difference_as_percent_of_the_mean_size": 18.0, "mean_absolute_difference_in_changes_between_members_as_percent_of_their_mean_size": 35.9}}}, {"quantity": "the largest rise on the whole way from the reactants to the products, any desorption included, in eV", "methods_and_checks": ["Plane-wave PAW DFT on slabs in the DFT code, with no zero-point terms. A learned potential proposed the structures, r²SCAN+rVV10 converged them, and any other method is a single point on those. This sort of step missed our check against measurements. Against 3 measured activation energies of hydrides' and HCl's sticking on Si(001) and Ge(001), with zero-point terms added and the lowest of our mechanisms for each, r²SCAN+rVV10 was off by 0.33 eV on average (98% of their mean size), and too low in each. On the same structures the error was 0.26 eV (77%) in HSE06-D3(BJ), 0.21 eV (62%) in rev-vdW-DF2, 0.19 eV (57%) in RPBE. An apparent activation energy of sticking is only a rough measure of the saddle's energy from the gas. RPBE has no dispersion term, so can put a state that dispersion binds, as it does a large adsorbed molecule, far too high. The methods' agreement is therefore also counted without it."], "members": [{"member": "at a threefold atom at the trench's edge and the dimer atom that it bears (bare Ga and bare As)", "r²SCAN+rVV10": 1.08, "HSE06-D3(BJ)": 1.17, "rev-vdW-DF2": 1.02, "RPBE": 0.92, "ωB97M-V": 1.45}, {"member": "at the two atoms of one dimer (bare As and bare As)", "note": "Its own record lists a doubt. ", "r²SCAN+rVV10": 1.47, "HSE06-D3(BJ)": 1.55, "rev-vdW-DF2": 1.27, "RPBE": 1.17, "ωB97M-V": 1.8}], "agreement": {"margin": 0.03, "all methods but RPBE": {"on_each_member's_sign": {"agree": 2, "disagree": 0}, "on_each_pair's_order": {"agree": 1, "disagree": 0}}, "all methods": {"on_each_member's_sign": {"agree": 2, "disagree": 0}, "on_each_pair's_order": {"agree": 1, "disagree": 0}}, "HSE06-D3(BJ) against r²SCAN+rVV10": {"on_each_member's_sign": {"agree": 2, "disagree": 0}, "on_each_pair's_order": {"agree": 1, "disagree": 0}, "mean_difference": 0.085, "mean_absolute_difference_as_percent_of_the_mean_size": 6.7, "mean_absolute_difference_in_changes_between_members_as_percent_of_their_mean_size": 2.6}, "rev-vdW-DF2 against r²SCAN+rVV10": {"on_each_member's_sign": {"agree": 2, "disagree": 0}, "on_each_pair's_order": {"agree": 1, "disagree": 0}, "mean_difference": -0.13, "mean_absolute_difference_as_percent_of_the_mean_size": 10.2, "mean_absolute_difference_in_changes_between_members_as_percent_of_their_mean_size": 35.9}, "ωB97M-V against r²SCAN+rVV10": {"on_each_member's_sign": {"agree": 2, "disagree": 0}, "on_each_pair's_order": {"agree": 1, "disagree": 0}, "mean_difference": 0.35, "mean_absolute_difference_as_percent_of_the_mean_size": 27.5, "mean_absolute_difference_in_changes_between_members_as_percent_of_their_mean_size": 10.3}, "RPBE against r²SCAN+rVV10": {"on_each_member's_sign": {"agree": 2, "disagree": 0}, "on_each_pair's_order": {"agree": 1, "disagree": 0}, "mean_difference": -0.23, "mean_absolute_difference_as_percent_of_the_mean_size": 18.0, "mean_absolute_difference_in_changes_between_members_as_percent_of_their_mean_size": 35.9}}}, {"quantity": "the saddle's energy from the gas, in eV", "methods_and_checks": ["Plane-wave PAW DFT on slabs in the DFT code, with no zero-point terms. A learned potential proposed the structures, r²SCAN+rVV10 converged them, and any other method is a single point on those. This sort of step missed our check against measurements. Against 3 measured activation energies of hydrides' and HCl's sticking on Si(001) and Ge(001), with zero-point terms added and the lowest of our mechanisms for each, r²SCAN+rVV10 was off by 0.33 eV on average (98% of their mean size), and too low in each. On the same structures the error was 0.26 eV (77%) in HSE06-D3(BJ), 0.21 eV (62%) in rev-vdW-DF2, 0.19 eV (57%) in RPBE. An apparent activation energy of sticking is only a rough measure of the saddle's energy from the gas. RPBE has no dispersion term, so can put a state that dispersion binds, as it does a large adsorbed molecule, far too high. The methods' agreement is therefore also counted without it."], "members": [{"member": "at a threefold atom at the trench's edge and the dimer atom that it bears (bare Ga and bare As)", "r²SCAN+rVV10": -0.08, "HSE06-D3(BJ)": -0.27, "rev-vdW-DF2": 0.08, "RPBE": 0.82, "ωB97M-V": 0.23}, {"member": "at the two atoms of one dimer (bare As and bare As)", "note": "Its own record lists a doubt. ", "r²SCAN+rVV10": 0.32, "HSE06-D3(BJ)": 0.12, "rev-vdW-DF2": 0.34, "RPBE": 1.1, "ωB97M-V": 0.58}], "agreement": {"margin": 0.03, "all methods but RPBE": {"on_each_member's_sign": {"agree": 1, "disagree": 1}, "on_each_pair's_order": {"agree": 1, "disagree": 0}}, "all methods": {"on_each_member's_sign": {"agree": 1, "disagree": 1}, "on_each_pair's_order": {"agree": 1, "disagree": 0}}, "HSE06-D3(BJ) against r²SCAN+rVV10": {"on_each_member's_sign": {"agree": 2, "disagree": 0}, "on_each_pair's_order": {"agree": 1, "disagree": 0}, "mean_difference": -0.195, "mean_absolute_difference_as_percent_of_the_mean_size": 97.5, "mean_absolute_difference_in_changes_between_members_as_percent_of_their_mean_size": 2.5}, "rev-vdW-DF2 against r²SCAN+rVV10": {"on_each_member's_sign": {"agree": 1, "disagree": 1}, "on_each_pair's_order": {"agree": 1, "disagree": 0}, "mean_difference": 0.09, "mean_absolute_difference_as_percent_of_the_mean_size": 45.0, "mean_absolute_difference_in_changes_between_members_as_percent_of_their_mean_size": 35.0}, "ωB97M-V against r²SCAN+rVV10": {"on_each_member's_sign": {"agree": 1, "disagree": 1}, "on_each_pair's_order": {"agree": 1, "disagree": 0}, "mean_difference": 0.285, "mean_absolute_difference_as_percent_of_the_mean_size": 142.5, "mean_absolute_difference_in_changes_between_members_as_percent_of_their_mean_size": 12.5}, "RPBE against r²SCAN+rVV10": {"on_each_member's_sign": {"agree": 1, "disagree": 1}, "on_each_pair's_order": {"agree": 1, "disagree": 0}, "mean_difference": 0.84, "mean_absolute_difference_as_percent_of_the_mean_size": 420.0, "mean_absolute_difference_in_changes_between_members_as_percent_of_their_mean_size": 30.0}}}, {"quantity": "the adsorption energy, in eV", "methods_and_checks": ["Plane-wave PAW DFT on slabs in the DFT code, with no zero-point terms. A learned potential proposed the structures, r²SCAN+rVV10 converged them, and any other method is a single point on those. This sort of step missed our check against measurements. Against 3 measured activation energies of hydrides' and HCl's sticking on Si(001) and Ge(001), with zero-point terms added and the lowest of our mechanisms for each, r²SCAN+rVV10 was off by 0.33 eV on average (98% of their mean size), and too low in each. On the same structures the error was 0.26 eV (77%) in HSE06-D3(BJ), 0.21 eV (62%) in rev-vdW-DF2, 0.19 eV (57%) in RPBE. An apparent activation energy of sticking is only a rough measure of the saddle's energy from the gas. RPBE has no dispersion term, so can put a state that dispersion binds, as it does a large adsorbed molecule, far too high. The methods' agreement is therefore also counted without it."], "members": [{"member": "at a threefold atom at the trench's edge and the dimer atom that it bears (bare Ga and bare As)", "r²SCAN+rVV10": -1.16, "HSE06-D3(BJ)": -1.44, "rev-vdW-DF2": -0.94, "RPBE": -0.1, "ωB97M-V": -1.21}, {"member": "at the two atoms of one dimer (bare As and bare As)", "note": "Its own record lists a doubt. ", "r²SCAN+rVV10": -1.15, "HSE06-D3(BJ)": -1.43, "rev-vdW-DF2": -0.93, "RPBE": -0.07, "ωB97M-V": -1.2}], "agreement": {"margin": 0.03, "all methods but RPBE": {"on_each_member's_sign": {"agree": 2, "disagree": 0}, "on_each_pair's_order": {"agree": 0, "disagree": 0, "too_close_to_tell": 1}}, "all methods": {"on_each_member's_sign": {"agree": 2, "disagree": 0}, "on_each_pair's_order": {"agree": 0, "disagree": 0, "too_close_to_tell": 1}}, "HSE06-D3(BJ) against r²SCAN+rVV10": {"on_each_member's_sign": {"agree": 2, "disagree": 0}, "on_each_pair's_order": {"agree": 0, "disagree": 0, "too_close_to_tell": 1}, "mean_difference": -0.28, "mean_absolute_difference_as_percent_of_the_mean_size": 24.2, "mean_absolute_difference_in_changes_between_members_as_percent_of_their_mean_size": null}, "rev-vdW-DF2 against r²SCAN+rVV10": {"on_each_member's_sign": {"agree": 2, "disagree": 0}, "on_each_pair's_order": {"agree": 0, "disagree": 0, "too_close_to_tell": 1}, "mean_difference": 0.22, "mean_absolute_difference_as_percent_of_the_mean_size": 19.0, "mean_absolute_difference_in_changes_between_members_as_percent_of_their_mean_size": null}, "ωB97M-V against r²SCAN+rVV10": {"on_each_member's_sign": {"agree": 2, "disagree": 0}, "on_each_pair's_order": {"agree": 0, "disagree": 0, "too_close_to_tell": 1}, "mean_difference": -0.05, "mean_absolute_difference_as_percent_of_the_mean_size": 4.3, "mean_absolute_difference_in_changes_between_members_as_percent_of_their_mean_size": null}, "RPBE against r²SCAN+rVV10": {"on_each_member's_sign": {"agree": 2, "disagree": 0}, "on_each_pair's_order": {"agree": 0, "disagree": 0, "too_close_to_tell": 1}, "mean_difference": 1.07, "mean_absolute_difference_as_percent_of_the_mean_size": 92.6, "mean_absolute_difference_in_changes_between_members_as_percent_of_their_mean_size": null}}}, {"quantity": "the reaction energy, in eV", "methods_and_checks": ["Plane-wave PAW DFT on slabs in the DFT code, with no zero-point terms. A learned potential proposed the structures, r²SCAN+rVV10 converged them, and any other method is a single point on those. This sort of step missed our check against measurements. Against 3 measured activation energies of hydrides' and HCl's sticking on Si(001) and Ge(001), with zero-point terms added and the lowest of our mechanisms for each, r²SCAN+rVV10 was off by 0.33 eV on average (98% of their mean size), and too low in each. On the same structures the error was 0.26 eV (77%) in HSE06-D3(BJ), 0.21 eV (62%) in rev-vdW-DF2, 0.19 eV (57%) in RPBE. An apparent activation energy of sticking is only a rough measure of the saddle's energy from the gas. RPBE has no dispersion term, so can put a state that dispersion binds, as it does a large adsorbed molecule, far too high. The methods' agreement is therefore also counted without it."], "members": [{"member": "at a threefold atom at the trench's edge and the dimer atom that it bears (bare Ga and bare As)", "r²SCAN+rVV10": -1.13, "HSE06-D3(BJ)": -1.4, "rev-vdW-DF2": -0.91, "RPBE": -0.07, "ωB97M-V": -1.25}, {"member": "at the two atoms of one dimer (bare As and bare As)", "note": "Its own record lists a doubt. ", "r²SCAN+rVV10": -0.8, "HSE06-D3(BJ)": -1.07, "rev-vdW-DF2": -0.63, "RPBE": 0.25, "ωB97M-V": -0.91}], "agreement": {"margin": 0.03, "all methods but RPBE": {"on_each_member's_sign": {"agree": 2, "disagree": 0}, "on_each_pair's_order": {"agree": 1, "disagree": 0}}, "all methods": {"on_each_member's_sign": {"agree": 1, "disagree": 1}, "on_each_pair's_order": {"agree": 1, "disagree": 0}}, "HSE06-D3(BJ) against r²SCAN+rVV10": {"on_each_member's_sign": {"agree": 2, "disagree": 0}, "on_each_pair's_order": {"agree": 1, "disagree": 0}, "mean_difference": -0.27, "mean_absolute_difference_as_percent_of_the_mean_size": 28.0, "mean_absolute_difference_in_changes_between_members_as_percent_of_their_mean_size": 0.0}, "rev-vdW-DF2 against r²SCAN+rVV10": {"on_each_member's_sign": {"agree": 2, "disagree": 0}, "on_each_pair's_order": {"agree": 1, "disagree": 0}, "mean_difference": 0.195, "mean_absolute_difference_as_percent_of_the_mean_size": 20.2, "mean_absolute_difference_in_changes_between_members_as_percent_of_their_mean_size": 15.2}, "ωB97M-V against r²SCAN+rVV10": {"on_each_member's_sign": {"agree": 2, "disagree": 0}, "on_each_pair's_order": {"agree": 1, "disagree": 0}, "mean_difference": -0.115, "mean_absolute_difference_as_percent_of_the_mean_size": 11.9, "mean_absolute_difference_in_changes_between_members_as_percent_of_their_mean_size": 3.0}, "RPBE against r²SCAN+rVV10": {"on_each_member's_sign": {"agree": 1, "disagree": 1}, "on_each_pair's_order": {"agree": 1, "disagree": 0}, "mean_difference": 1.05, "mean_absolute_difference_as_percent_of_the_mean_size": 109.3, "mean_absolute_difference_in_changes_between_members_as_percent_of_their_mean_size": 3.0}}}]}